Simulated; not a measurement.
{"formula": "Mg2Al2Te5", "space_group": "P-3m1", "property": "relaxed structure and formation energy", "method": {"name": "r²SCAN+rVV10", "program": "dft", "known_error": "On layered crystals in our tests, it missed measured formation enthalpies by 0.08 eV per atom and volumes by 1.9% on average. Its competing phases and elements may have used any of our builds. Put on one zero, their energies agreed within 0.13 meV per atom in nine of ten, but about one magnetic run in fifty ended in another state."}, "notes": ["The values with spin–orbit coupling rest on a further run, with no atom moved. All the others leave it out.", "The hull is built from a list of measured and predicted phases of these elements, in the same method. Most of those were relaxed by a learned potential and then loosely by DFT, which in a few left the potential's cell as it was.", "A label such as Te1 counts that element's sites, in the structure's order.", "The formation energy is relative to hcp Mg, fcc Al and trigonal Te.", "Our list of phases has no other structure of this formula, so none was compared.", "Without spin–orbit coupling, a narrow gap in r²SCAN+rVV10 of a compound of Sb, Te, Hg or Tl can be too wide as well as too narrow.", "With spin–orbit coupling a gap in r²SCAN+rVV10 is usually too narrow, so it needn't be nearer the real one than the gap without."], "structure": {"cell": {"a": 4.215, "c": 17.465}, "sites": [["Mg", "2d", "1/3", "2/3", 0.099], ["Al", "2d", "1/3", "2/3", 0.6697], ["Te", "1a", 0, 0, 0], ["Te", "2d", "1/3", "2/3", 0.3978], ["Te", "2d", "1/3", "2/3", 0.8139]], "relaxed_in": "r²SCAN+rVV10", "before_relaxation": {"source": "a calculated one from the Alexandria database", "space_group": "P-3m1", "cell": {"a": 4.263, "c": 18.245}, "sites": [["Mg", "2d", "1/3", "2/3", 0.0954], ["Al", "2d", "1/3", "2/3", 0.6819], ["Te", "1a", 0, 0, 0], ["Te", "2d", "1/3", "2/3", 0.3835], ["Te", "2d", "1/3", "2/3", 0.8215]]}}, "values": {"formation_energy_eV_per_atom": -0.733, "energy_above_hull_meV_per_atom": 32, "cohesive_energy_eV_per_atom": 3.36, "band_gap_eV": 1.12, "gap_is_direct": false, "least_direct_gap_eV": 1.29, "density_g_per_cm3": 4.58, "volume_Å3_per_atom": 29.86, "magnetic_order": "none", "formation_energy_with_spin_orbit_eV_per_atom": -0.723, "band_gap_with_spin_orbit_eV": 0.86, "least_direct_gap_with_spin_orbit_eV": 1.04, "dimensions_of_bonding": 2, "is_polar": false, "nearest_neighbours_Å": {"Al–Te": 2.52, "Mg–Te": 2.87}, "neighbours": {"Mg": "6 Te (3 at 2.87 and 3 at 2.99 Å) [MgTe₆ octahedron, angles 88 to 95°]", "Al": "4 Te (1 at 2.52 and 3 at 2.70 Å) [AlTe₄ tetrahedron, angles 102 to 116°]", "Te1": "6 Mg at 2.99 Å", "Te2": "3 Al at 2.70 Å", "Te3": "1 Al at 2.52 Å and 3 Mg at 2.87 Å"}, "lowest_mixture_of_other_formulas": [{"formula": "MgAl2Te4", "space_group": "I-4", "share_of_atoms": 0.778, "formation_energy_eV_per_atom": -0.688, "structure_is_by_analogy": true}, {"formula": "MgTe", "space_group": "P6_3mc", "share_of_atoms": 0.222, "formation_energy_eV_per_atom": -1.029, "structure_is_from": "the Materials Project"}], "energy_above_that_mixture_meV_per_atom": 32}, "notes_on_the_results": {"notes": ["DFT reaches this structure both by itself and after a learned potential has taken the relaxation's first steps. No distortion of lower symmetry was looked for, except any that an order of spins or orbitals brings, so the crystal may be unstable against one.", "Through its 6 Te, Mg shares edges with 9 Mg, and corners with 3 Mg (Mg–Te–Mg 180°) and 3 Al. Through its 4 Te, Al shares corners with 3 Mg and 6 Al (Al–Te–Al 102°).", "The strongest bonds, judged by their lengths, form layers, and the shortest contact between those is Te–Te at 4.32 Å.", "The relaxed crystal is itself among the listed phases, one built by analogy with a form of Mg₂Al₂Se₅.", "No moments survive from a start with parallel spins.", "The band gap is indirect, from a point near k = (0.07, 0, 0.33) to M. The least direct gap lies at Γ. Here k is in the reciprocal axes of the conventional cell."]}, "run_times": {"relaxation_and_ground_state": ["The learned potential PET-MAD, first guess at the structure, which DFT may not use (9 atoms): 11 s on 4 vCPUs (AMD EPYC).", "r²SCAN+rVV10 single point, 3 runs (9 atoms, 36 k-points): from 7 s to 11 s (spin-polarised) on 4 vCPUs (AMD EPYC), summing to 29 s.", "r²SCAN+rVV10 relaxation, 2 runs (9 atoms, 36 k-points): 20 s (7 steps) and 24 s (9 steps) on 4 vCPUs (AMD EPYC).", "r²SCAN+rVV10 relaxation (9 atoms, 225 k-points, 2 steps): 7 s on 16 vCPUs (AMD EPYC).", "r²SCAN+rVV10 single point with band energies, 3 runs (9 atoms, 36 k-points): from 6 s (bands at 12 k-points) to 17 s (bands at 52 k-points) on 4 vCPUs (AMD EPYC), summing to 34 s.", "r²SCAN+rVV10+SOC single point with band energies, 2 runs (9 atoms, 36 k-points): 6 s (bands at 10 k-points) and 9 s (with a search for the band edges over many further k-points) on 16 vCPUs (AMD EPYC).", "Together these used 14 vCPU-minutes."]}}